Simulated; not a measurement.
{"formula": "TaCoSi", "space_group": "Pnma", "property": "optical response and colour of a metal", "method": {"name": "r²SCAN", "program": "dft", "known_error": "In our tests on 21 metals, its reflectance near 633 nm missed the measured one by 4 percentage points in the median, but by 19 to 28 in copper, TiN and AuAl₂, and in an earlier test by 38 in VN."}, "notes": ["The spectrum is that of independent particles, without local fields or spin–orbit coupling. The free electrons' damping isn't calculated, but taken as 0.1 eV. The transitions between bands are smeared by 0.1 eV, and their lifetimes, which would smooth peaks and dips, are left out.", "A reflectance is a flat surface's at normal incidence, and the colour is that of its mirror reflection in daylight. They and ε are means over polarisations. The film is free-standing and has that mean ε, and the sunlight is AM1.5G. The sphere is far smaller than the wavelength, and a value for a range is a mean over photon energy.", "The lowest plasmon is taken as the first energy at which ε₁ rises through zero with an ε₂ under 2, or under 5 if that zero is sharp. The strongest peak of energy loss can lie far higher. Over 8 eV ε₁ often grazes zero, so the plasmon can be many eV wide, and another zero could have counted. Its energy hasn't been tested against measurement."], "values": {"unscreened_plasma_energy_of_free_electrons_eV": 1.52, "least_unscreened_plasma_energy_over_polarisations_eV": 1.19, "polarisation_of_plasmon_and_onset": "along b", "lowest_plasmon_eV": 22.18, "interband_onset_eV": null, "reflectance_percent": {"450 nm": 50, "550 nm": 52, "633 nm": 52, "650 nm": 52}, "permittivity_at_633_nm": {"ε1": 7.8, "ε2": 24}, "interband_ε2": {"0.5 eV": 32, "0.75 eV": 28, "1 eV": 32, "1.25 eV": 40, "1.5 eV": 36, "2 eV": 24, "3 eV": 17, "5 eV": 9.3}, "colour_CIELAB": {"L*": 77, "a*": 0, "b*": 2, "C*": 2}, "sunlight_absorbed_by_an_opaque_piece_percent": 45, "daylight_through_a_10_nm_film_percent": 20, "width_of_hyperbolic_range_eV": 0.0, "absorption_of_a_small_sphere_in_water_um2_per_um3": {"400 to 700 nm": 12, "700 to 1350 nm": 3.4}, "mean_interband_ε2_from_800_to_2500_nm": 33}, "structure": {"cell": {"a": 6.179, "b": 3.631, "c": 6.972}, "sites": [["Ta", "4c", 0.0193, 0.25, 0.1799], ["Co", "4c", 0.1404, 0.25, 0.564], ["Si", "4c", 0.2756, 0.25, 0.883]], "relaxed_in": "r²SCAN", "starting_structure": "a calculated one from the Materials Project"}, "ground_state": {"method": "r²SCAN", "program": "dft", "energy_above_hull_meV_per_atom": 0, "magnetic_order": "none"}, "notes_on_the_results": {"notes": ["The free electrons' plasma energy is 1.52 eV (1.2 along a, 1.8 along b and 1.5 along c). The plasmon is given for light polarised along b, where the crystal conducts best. That polarisation's ε₁ first rises through zero at 0.14 eV, but with an ε₂ of 142 that is too damped to count as a plasmon. The lowest zero that is sharp, or has little loss, is the plasmon at 22.18 eV.", "Up to 8 eV, the mean ε₂ of the transitions between bands has a local peak of 43 at 1.4 eV. For light polarised along b, the ε₂ of the transitions between bands is already over 1 at 0.3 eV, the lowest energy that is looked at, so no onset is given. A clear window, in which it stays under 1 just above the plasmon, is looked for only where the plasmon lies under 5 eV.", "At 633 nm, depending on the polarisation, it reflects 48% along a, 52% along b and 56% along c, a contrast of 8 points.", "The absorption of a small sphere of it in water has no strong, clear peak between 0.5 and 5 eV, but rises to 42 μm² per μm³ by 5 eV. The sphere's plasmon needs ε₁ near −3.5 and a small ε₂.", "From 5.54 eV to 8 eV, the highest that is looked at, ε₁ is negative for one polarisation and positive for another, and that is the widest of several such stretches. But to count as hyperbolic it has to be larger in size than ε₂ in both, and no such range is 0.05 eV wide. Within that stretch it comes nearest at 7.52 eV, where ε is 1.6 + 8.0i along a, −3.2 + 9.8i along b and 0.99 + 9.9i along c."]}, "run_times": {"this_property": ["r²SCAN single point with independent-particle optics (12 atoms, 400 k-points, 90 empty bands): 36 min on 4 vCPUs (AMD EPYC)."]}}